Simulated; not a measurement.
{"formula": "YPO4", "space_group": "I4_1/amd", "property": "point defect", "of": {"defect": "interstitial Li"}, "method": {"name": "r²SCAN supercell at one k-point, searched from several starting structures in PBEsol, corrected for its size, and set against HSE06's band edges", "program": "VASP 6.6.1, with our DFT code for the band edges and the permittivity, and pydefect 0.10.1 for the correction", "known_error": "This sort of defect wasn't checked systematically, but donors' levels deeper than 0.1 eV were 0.4 eV from measured ones on average, and anion vacancies' 0.6 eV; formation energies were 0.5 eV off for Schottky and Frenkel pairs, nearly all in halides, and a like calculation of neutral oxygen vacancies was 0.8 eV off."}, "notes": ["Charges from +1 to −3 were calculated, in a supercell of 72 atoms whose images lie 9.8 Å apart. There, at one mean-value k-point, away from Γ, VASP relaxed twelve defect structures with PBEsol, and then, with r²SCAN, the best at each charge that the defect held. A relaxation stops, often at its first step in the second functional, once it is predicted to gain under 4 meV more in the first or 8 meV in the second, and that gain is counted. One that runs out of steps may have up to 50 meV left. The size correction (after Kumagai and Oba) uses a static permittivity of 8.2 to 9.3 by axis.", "Only its likeliest places were calculated, so a lower one may have been missed. Only the nearest neighbours are listed, so longer bonds may be left out. HSE06 often makes so wide a gap too narrow, by a few tenths of an eV or, in the widest, by over 2 eV, so levels may lie further from one edge or both than is given, and one just inside the true gap may be missed. The edges' error also passes into the formation energies of charged states, and of those with a shallow or localised carrier.", "The remaining notes are on the crystal's structure and ground state.", "The gap in r²SCAN is typically 20 to 30% too narrow, by our tests."], "caution": "Some of these results are doubtful; see the notes after them.", "structure": {"origin_choice": 2, "cell": {"a": 6.904, "c": 6.026}, "sites": [["Y", "4a", 0, 0.75, 0.125], ["P", "4b", 0, 0.25, 0.375], ["O", "16h", 0, 0.0754, 0.2157]], "relaxed_in": "r²SCAN", "starting_structure": "a measured one from the Crystallography Open Database"}, "values": {"host_band_gap_eV": 7.82, "stable_charges": [1], "further_charges_may_be_stable": true, "transition_levels": [], "formation_energy_with_fermi_level_at_valence_band_top_eV": {"+1": -3.25}, "formation_energy_with_fermi_level_in_mid_gap_eV": 0.67, "growth_for_these_energies": {"favours_the_defect": "most", "chemical_potentials_from_elements_at_0_K_eV": {"Li": -1.52}, "in_equilibrium_with": ["solid Y₂O₃ from the Materials Project", "solid YP from the Materials Project", "solid Li₃PO₄ from the Materials Project"]}}, "ground_state": {"method": "r²SCAN", "program": "our DFT code", "energy_above_hull_meV_per_atom": 0, "magnetic_order": "none"}, "notes_on_the_results": {"notes": ["Aligned by the mean electrostatic potential, HSE06's valence-band top lies 0.83 eV below r²SCAN's, and its conduction-band bottom 0.38 eV above r²SCAN's, whose gap is 6.61 eV with the supercell's settings. Unless it is said below, a deep level stays put while those edges move, so its depth changes by that edge's shift.", "At a charge of +1, it has 4 O at 1.87 to 1.94 Å. At a charge of −2, with one unpaired electron and 49% of the atoms' spin on one P, it has 3 O at 1.76 to 2.09 Å, and one P atom has moved 1.0 Å away from it. At a charge of −3, it has 6 O at 1.89 to 2.17 Å, and 4 O atoms have moved 0.7 to 0.8 Å off their sites.", "At a charge of −1 it or the atoms near it can rearrange, but the best such structure that was found misses being stable by 0.05 eV where it comes nearest: it has 4 O at 1.83 to 1.95 Å, and 2 O atoms have moved 0.7 to 0.8 Å off their sites.", "From its element at 0 K, whatever else that would form, it costs 1.52 eV less.", "The following capture's numbers are only for information, and aren't settled, since the energy of one of its two charges isn't. At a charge of −2 the defect can capture a hole from the valence-band top, which frees 6.41 eV. The atoms then move, by 5.4 amu^½ Å in mass-weighted distance, and give 1.70 eV to phonons, so the emission peaks at 4.71 eV. Of that relaxation, 0.35 eV is the correction for the cell's size, mostly for the ions' polarisation beyond it. The motion and its forces are only those within the cell. By the forces that set off that motion, the phonons' mean energy is 60 meV, and so the Huang–Rhys factor is 28. That makes the band 0.75 eV wide at half its height in the cold, and 0.83 eV at 300 K. The two states' parabolas cross 3.3 eV up, which is the classical barrier to capture without light. Any error in HSE06's gap passes into these energies. This capture is at the level (−1/−2), 6.41 eV above the valence-band top and 1.41 eV below the conduction-band bottom. That isn't among the levels above, since the state at a charge of −1 misses being stable by 0.05 eV where it comes nearest. In that state, it has 4 O at 1.83 to 1.95 Å, and 2 O atoms have moved 0.7 to 0.8 Å off their sites.", "At a charge of −2 or −3 the defect has more electrons than its kind usually holds. The extra electrons may be trapped on the host's atoms beside it, and no run shows whether they would be lower if trapped far away.", "A charge more negative than 0 would be unusual for this defect, and isn't counted. Whether a charge more negative than +1 is stable isn't known, since that turns on an energy that this method can't give.", "These numbers aren't settled, and are only for information. With the Fermi level at the valence-band top, the formation energy came out at 3.69 eV at a charge of 0, 9.73 eV at −1, 16.14 eV at −2 and 22.88 eV at −3. Counted from the valence-band top, the runs put the level (+1/−2) at 6.46 eV and the level (−2/−3) at 6.74 eV.", "O₂ is taken as no richer than at 1000 K and 1 bar, and all else is at 0 K. With the Fermi level less than 3.25 eV above the valence-band top its energy is below zero, so it would form until it had pushed the Fermi level back.", "The remaining notes are on the crystal's structure and ground state.", "Learned potentials relaxed some other structures of this formula and put them higher, and DFT didn't calculate them, so one may still be lower."]}, "run_times": {"this_property": ["Our DFT code, r²SCAN single point (12 atoms, 4×4×4 k-mesh): 6 s on 4 vCPUs (AMD EPYC).", "Our DFT code, HSE06 single point with band energies (12 atoms, 32 k-points, bands at 3 k-points): 19 s on 16 vCPUs (AMD EPYC).", "Our DFT code, r²SCAN single point with band energies (12 atoms, 5×5×5 k-mesh, bands at 4 k-points): 7 s on 4 vCPUs (AMD EPYC).", "Our DFT code, r²SCAN DFPT Γ-point phonons, permittivity and Born charges with their ground state (12 atoms, 4×4×4 k-mesh, further k-points of its own for the field's response): 24 s on 16 vCPUs (Intel Xeon).", "pydefect, finite-size charge corrections, 15 runs: 2 to 3 s each on 4 vCPUs (AMD EPYC), summing to 34 s.", "Its runs, timed or not, include those on the perfect crystal, and any on an element, but not those behind its hull of competing phases."]}}